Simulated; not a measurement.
{"formula": "TlAlCr2O8", "space_group": "C2/m", "property": "Bader charges", "method": {"name": "r²SCAN, with Bader's analysis of the density", "program": "our DFT code", "known_error": "In our tests on over 100 crystals, our DFT code's and VASP's mean charges of an element differed by 0.01 e in the median, and by about 0.3 e at most, in perchlorates, where our DFT code's match a calculation with all the electrons."}, "notes": ["Sites are numbered by element in the order of the structure's list, and are given only where an element's atoms differ by 0.05 e or more.", "A Bader charge is not an oxidation state: in a salt it's usually smaller, and in an alloy it also counts how the atoms share the space.", "Our own script averages the atoms' charges, and gives any maximum of the density on a bond between two like atoms of a non-metal or metalloid to those atoms.", "The values leave out spin–orbit coupling.", "The remaining notes are on the crystal's structure and ground state.", "In a chromate or an alkali metal's vanadate, the gap in r²SCAN can be too wide, as four were by 15 to 23% in our tests."], "values": {"mean_charges_e": {"Tl": 0.92, "Al": 2.61, "Cr": 2.22, "O": -1.0}, "charges_of_unlike_sites_e": {"O1": -1.01, "O2": -0.81, "O3": -1.08}, "mean_basin_volumes_Å3": {"Tl": 28.4, "Al": 3.2, "Cr": 7.2, "O": 16.0}}, "structure": {"cell": {"a": 8.653, "b": 5.361, "c": 7.759, "beta": 94.57}, "sites": [["Tl", "2a", 0, 0, 0], ["Al", "2c", 0, 0, 0.5], ["Cr", "4i", 0.3687, 0, 0.7006], ["O", "4i", 0.214, 0, 0.5659], ["O", "4i", 0.3244, 0, 0.897], ["O", "8j", 0.0273, 0.2453, 0.3304]], "relaxed_in": "r²SCAN", "starting_structure": "a calculated one, made by putting other elements into a structure from the Materials Project or the Crystallography Open Database and relaxing it with the learned potential PET-OMat"}, "ground_state": {"method": "r²SCAN", "program": "our DFT code", "energy_above_hull_meV_per_atom": 0, "magnetic_order": "none"}, "notes_on_the_results": {"notes": ["The basins leave out 3% of the cell, where the density is under 0.001 electrons per bohr³."]}, "run_times": {"this_property": ["Our DFT code, r²SCAN single point with Bader charges (12 atoms, 240 k-points): 29 s on 4 vCPUs (Intel Xeon)."]}}